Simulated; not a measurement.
{"formula": "BAs", "space_group": "F-43m", "property": "the band gap in LAK, TASK, mTASK or HLE17, semilocal stand-ins for a hybrid", "method": {"name": "a meta-GGA made for gaps, starting from the crystal as relaxed in r²SCAN", "program": "VASP 6.6.1", "settings": {"functional": "TASK"}, "run_in": "TASK", "in_general": "Each meta-GGA is self-consistent on the ground state's structure and magnetic order, without spin–orbit coupling. In our tests against measured gaps, mean errors for s–p semiconductors and wide-gap insulators were: TASK +0.1 and −0.5 eV, mTASK +0.4 and +0.5, LAK −0.2 and −2.4, HLE17 −0.3 and −1.7, and r²SCAN −0.6 and −2.5. All were low for oxides with empty d shells, and TASK averaged −0.7 in oxides and fluorides. VASP gives the levels, and our own scripts find the band edges. Any check in GPAW calls Libxc through a wrapper of our own for LAK and HLE17, and makes some of its PAW files afresh."}, "structure": {"cell": {"a": 4.784}, "sites": [["B", "4a", 0, 0, 0], ["As", "4c", 0.25, 0.25, 0.25]], "relaxed_in": "r²SCAN", "starting_structure": "a measured one from the Crystallography Open Database"}, "values": {"band_gap_in_TASK_in_eV": 1.58, "excess_of_the_least_direct_gap_over_the_band_gap_in_TASK_in_eV": 1.88}, "notes_on_the_results": {"notes": ["Band gap in TASK, by VASP, on the structure that r²SCAN gave: 1.58 eV, indirect, from Γ to a point near k = (0.78, 0, 0). The least direct gap is 3.46 eV, at Γ. Here k is in the reciprocal axes of the conventional cell.", "Band gap in r²SCAN itself, by our DFT code in the ground state: 1.38 eV, indirect, from Γ to a point near k = (0.78, 0, 0)."]}, "run_times": {"this_calculation": ["VASP, TASK ground state and band-edge search (2 atoms, 7×7×7 k-mesh): 21 s on 16 vCPUs (AMD EPYC)."]}}